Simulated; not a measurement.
{"formula": "NiNb2O6", "space_group": "Pbcn", "property": "the gap and the moments in a hybrid functional", "method": {"name": "a hybrid functional, starting from the crystal as relaxed in r²SCAN+U (U = 2.4 eV on Ni)", "program": "dft", "settings": {"hybrid": "PBE0"}, "run_in": "PBE0", "as_run": ["The DFT code calculated the crystal as relaxed in r²SCAN+U, with no atom moved and in its magnetic order, in PBE0, which has 25% exact exchange at every range, with the rest of exchange and correlation from PBE."], "in_general": "Bands and any moments are made self-consistent in the hybrid from the ground state's magnetic order, with atoms held and without spin–orbit coupling. The less a crystal screens, the more exact exchange it needs. In our tests against 125 nonmagnetic solids' measured gaps, HSE06 was mostly nearer where PBE0 gave under 5 eV, which averaged 0.5 too wide. PBE0 was nearer above. Beyond 6.5 eV both fell short. The DFT code gives the levels and the moments, and our own scripts find the band edges among them."}, "notes": ["The DFT code calculated the crystal as relaxed in r²SCAN+U, with no atom moved and in its magnetic order, in PBE0, which has 25% exact exchange at every range, with the rest of exchange and correlation from PBE."], "structure": {"cell": {"a": 14.085, "b": 5.701, "c": 5.021}, "sites": [["Ni", "4c", 0, 0.1546, 0.25], ["Nb", "8d", 0.1589, 0.3173, 0.7456], ["O", "8d", 0.0787, 0.1155, 0.9109], ["O", "8d", 0.0945, 0.3929, 0.4214], ["O", "8d", 0.2442, 0.3763, 0.0751]], "relaxed_in": "r²SCAN+U (U = 2.4 eV on Ni)", "starting_structure": "a measured one from the Crystallography Open Database"}, "values": {"band_gap_by_PBE0_in_eV": 4.91}, "notes_on_the_results": {"notes": ["Band gap (PBE0): 4.91 eV, from the top of the valence bands at a point near k = (0, 0.2, 0.28) in the majority spin to the bottom of the conduction bands at a point near k = (0, 0, 0.17) in the other. At their nearest, the two edges' k-points lie 0.26 Å⁻¹ apart. The least direct gap within one spin is 5.24 eV, at a point near k = (0, 0, 0.14). r²SCAN+U's own gap is 3.16 eV, and its least direct gap within one spin is 3.55 eV. Here k is in the reciprocal axes of the conventional cell.", "Moments in PBE0: Ni 1.72 (1.70 before) μB, with a net moment of 2.00 μB per formula unit."]}, "run_times": {"this_calculation": ["PBE0 single point with band energies (36 atoms, 18 k-points, bands at 9 k-points, spin-polarised): 5.6 min on 16 vCPUs (Intel Xeon)."]}}